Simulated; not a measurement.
{"formula": "Cs2AgBiBr6", "space_group": "Fm-3m", "property": "the phonon spectrum, its stability, and the vibrational entropy and zero-point energy", "method": {"name": "harmonic phonons, starting from the crystal as relaxed in r²SCAN+rVV10", "program": "dft", "settings": {"functional": "r2SCAN"}, "run_in": "r²SCAN+rVV10", "as_run": ["Harmonic phonons with r²SCAN+rVV10, by frozen waves at 6 distinct wavevectors, interpolated by phonopy from a superlattice that is at least 22 Å across. The LO–TO splitting is from Born charges and ε∞ found by perturbation theory with r²SCAN."], "by_quantity": ["highest phonon at Γ without LO–TO splitting: r²SCAN+rVV10, harmonic"], "in_general": "Force constants come from frozen waves, after relaxing the crystal again if the functional is another, and the LO–TO splitting from Born charges. Anharmonicity is left out, so a structure that heat keeps stable can have imaginary modes. Soft modes depend strongly on the cell, and therefore on the functional. Nine in ten simple crystals' entropies lie within 6% of measured ones (76 tests; CRC Handbook; Robie and Hemingway, 1995). The DFT code gives the forces and Born charges. Our own scripts find the force constants and frequencies at the calculated wavevectors. phonopy interpolates between them, and the scripts sum over its modes."}, "notes": ["Harmonic phonons with r²SCAN+rVV10, by frozen waves at 6 distinct wavevectors, interpolated by phonopy from a superlattice that is at least 22 Å across. The LO–TO splitting is from Born charges and ε∞ found by perturbation theory with r²SCAN.", "Dispersion: every mode's frequency in cm⁻¹ along three lines from Γ, in the reciprocal axes of the conventional cell, up to the wave that doubles the primitive cell. A point with * is interpolated. At ζ = 0 the modes have the field of a long wave along that line."], "caution": "Some of these results are doubtful; see the notes after them.", "values": {"has_no_imaginary_phonon_by_r²SCAN+rVV10": false, "lowest_optical_phonon_at_Γ_(negative_if_imaginary)_by_r²SCAN+rVV10_in_cm⁻¹": -15, "highest_phonon_at_Γ_without_the_LO_shift_by_r²SCAN+rVV10_in_cm⁻¹": 182, "lowest_phonon_among_the_waves_that_double_the_cell_(negative_if_imaginary)_by_r²SCAN+rVV10_in_cm⁻¹": -12, "most_imaginary_phonon_(negative_or_0_if_there_is_none)_by_r²SCAN+rVV10_in_cm⁻¹": -15, "top_of_the_phonon_spectrum_by_r²SCAN+rVV10_in_cm⁻¹": 187, "mean_phonon_frequency_by_r²SCAN+rVV10_in_cm⁻¹": null, "ratio_of_the_lowest_phonon_gap's_upper_edge_to_its_lower_(1_if_there_is_no_gap)_by_r²SCAN+rVV10": null, "zero-point_energy_by_r²SCAN+rVV10_in_meV_per_atom": null, "vibrational_entropy_at_298_K_by_r²SCAN+rVV10_in_J/(K·mol_of_atoms)": null, "harmonic_heat_capacity_at_298_K_by_r²SCAN+rVV10_in_J/(K·mol_of_atoms)": null}, "structure": {"cell": {"a": 11.236}, "sites": [["Cs", "8c", 0.25, 0.25, 0.25], ["Ag", "4a", 0, 0, 0], ["Bi", "4b", 0.5, 0.5, 0.5], ["Br", "24e", 0.2472, 0, 0]], "relaxed_in": "r²SCAN+rVV10", "starting_structure": "a calculated one from the Materials Project"}, "notes_on_the_results": {"notes": ["Stability: there are imaginary modes at 3 of the 6 wavevectors that were calculated. The lowest mode is 15i cm⁻¹ at Γ. It has 100% of its kinetic energy on Br. Br moves furthest. So the crystal would distort at 0 K, unless zero-point motion prevents it. Heat can make such a structure stable, which harmonic phonons can't show.", "At Γ the optical modes are at 15i (×3), 38 (×3), 38 (×3), 46 (×3), 55 (×3), 71 (×3), 103 (×3), 141 (×2), 149 (×3) and 182 cm⁻¹. That is without the field of a longitudinal wave, which raises no mode above the highest. The whole spectrum's top is 187 cm⁻¹.", "On the zone's boundary, where a wave doubles the cell, the lowest mode at each point is 12i cm⁻¹ at X and 26 cm⁻¹ at L.", "The following don't count as values, since they need every mode to be real. With every imaginary mode, which is 0.8% of all, taken as a real one of the same size, the sums over the zone give a mean frequency of 71 cm⁻¹, a zero-point energy of 13.3 meV per atom, and at 298 K an entropy of 57.0 and a heat capacity of 24.6 J/(K·mol of atoms). The lowest gap in the spectrum runs from 103 to 117 cm⁻¹.", "Along (ζ, 0, 0), ζ = 0: 15i (×3), 0 (×3), 38 (×3), 38 (×2), 40, 46 (×3), 55 (×2), 68, 71 (×3), 103 (×3), 141 (×2), 149 (×2), 182, 183; ζ = 1/2: 13i, 18 (×2), 23 (×2), 35, 36, 37 (×2), 39 (×2), 47, 48 (×2), 55 (×2), 56, 66 (×2), 73, 73, 79, 103 (×2), 142, 146, 149 (×2), 174, 181; ζ = 1: 12i, 28 (×2), 32 (×2), 35, 38 (×2), 39, 47 (×2), 48 (×2), 48, 50, 54 (×2), 56 (×2), 57, 74, 103 (×2), 103, 142, 148 (×2), 148, 164, 175.", "Along (ζ, ζ, 0), ζ = 0: as above; ζ = 1/2: 23, 23, 25, 26, 30, 36, 37, 38, 39, 39, 40, 47, 48, 50, 55, 57, 66, 66, 66, 68, 78, 79, 80, 103, 117, 145, 148, 162, 177, 182; ζ = 1: 12i, 28 (×2), 32 (×2), 35, 38 (×2), 39, 47 (×2), 48 (×2), 48, 50, 54 (×2), 56 (×2), 57, 74, 103 (×2), 103, 142, 148 (×2), 148, 164, 175.", "Along (ζ, ζ, ζ), ζ = 0: as above; ζ = 1/4*: 12, 13 (×2), 18 (×2), 32, 37 (×3), 42, 43 (×2), 45, 49 (×2), 57 (×2), 69 (×2), 70, 72, 93 (×2), 97, 132 (×2), 155 (×2), 180, 186; ζ = 1/2: 26 (×2), 28 (×2), 29, 34, 37, 39 (×2), 39 (×2), 41, 56, 56 (×2), 64 (×2), 66 (×2), 69, 78 (×2), 81, 84, 117 (×2), 162 (×2), 179, 187."], "on_the_method": {"caveats": ["Stability: there are imaginary modes at 3 of the 6 wavevectors that were calculated.", "The following don't count as values, since they need every mode to be real. With every imaginary mode, which is 0.8% of all, taken as a real one of the same size, the sums over the zone give a mean frequency of 71 cm⁻¹, a zero-point energy of 13.3 meV per atom, and at 298 K an entropy of 57.0 and a heat capacity of 24.6 J/(K·mol of atoms)."]}}, "run_times": {"this_calculation": ["r²SCAN+rVV10 single point (10 atoms, 4×4×4 k-mesh): 42 s on 4 vCPUs (Intel Xeon).", "r²SCAN+rVV10 single point, 24 runs: from 48 s (10 atoms, 4×4×4 k-mesh) to 11 min (40 atoms, 16 k-points) on 16 vCPUs, summing to 73 min.", "r²SCAN DFPT permittivity and Born charges with their ground state (10 atoms, 4×4×4 k-mesh, 4×4×4 k-mesh for the field's response in a reduced basis): 59 s on 16 vCPUs (Intel Xeon).", "phonopy, phonon spectrum and thermal properties from given force constants (10 atoms): 2 s on 4 vCPUs (AMD EPYC).", "phonopy, phonon dispersion from given force constants (10 atoms): 2 s on 4 vCPUs (AMD EPYC).", "Together these used 20 vCPU-hours."]}}